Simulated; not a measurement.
{"formula": "FeNi4Pt4", "space_group": "I4/mmm", "property": "magnetic moments under pressure", "method": {"name": "r²SCAN, from cells of slightly less and more volume with the shape and atoms relaxed, at 0 K", "program": "dft", "known_error": "In our tests of r²SCAN on three strongly magnetic metals, the net moment's fall with pressure was within 12% of the measured one in two of them, but three times too small in YFe₂, and in 29 crystals whose d ln m/d ln V was 1 or more, another meta-GGA found no magnetic order in half, and typically differed by a factor of two in the rest."}, "notes": ["The values leave out spin–orbit coupling.", "The remaining notes are on the crystal's structure and ground state.", "r²SCAN puts the magnetic metals Cr, Fe and Co too low in energy beside many of their compounds, so one that has been made can seem unstable, most of all where that element is among its competing phases.", "r²SCAN can give a metal moments that are too large, or that the real one lacks, and can choose the wrong order."], "structure": {"cell": {"a": 8.011, "c": 3.674}, "sites": [["Fe", "2a", 0, 0, 0], ["Ni", "8i", 0.342, 0, 0], ["Pt", "8h", 0.3344, 0.3344, 0]], "relaxed_in": "r²SCAN", "starting_structure": "a calculated one from the Alexandria database"}, "values": {"log_moment_slope_with_log_volume": 0.67, "hydrostatic_bulk_modulus_GPa": 226}, "ground_state": {"method": "r²SCAN", "program": "dft", "energy_above_hull_meV_per_atom": 68, "magnetic_order": "ferromagnetic"}, "notes_on_the_results": {"notes": ["With 2% less and more volume (steps of 0.02 in ln V), and the shape and atoms relaxed, in the same magnetic order, the pressure changes by +4.75 and −4.29 GPa, which is a bulk modulus of 226 GPa. Each 1% of volume changes a by 0.33% and c by 0.33%.", "The integral of the spin density's size, which is 1.02 μB per atom, changes by −1.36% when squeezed and by +1.31% when stretched, so d ln m/d ln V is 0.67. The net moment changes by −0.099 and +0.095 μB per formula unit.", "The remaining notes are on the crystal's structure and ground state.", "The crystal lies 68 meV per atom above another structure of this formula, one from Alexandria in space group I4/mmm too but with its atoms arranged differently."]}, "run_times": {"this_property": ["r²SCAN relaxation in a fixed cell, 7 runs (9 atoms, 1,029 k-points, spin-polarised): from 13 s (1 step) to 23 s (4 steps) on 16 vCPUs (AMD EPYC), summing to 1.8 min."]}}